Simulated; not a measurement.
{"formula": "Sr2ZnSn2OS6", "space_group": "P-42_1m", "property": "relaxed structure and ground state", "method": {"name": "r²SCAN0", "program": "dft", "in_general": "The crystal is relaxed with density functional theory in a plane-wave PAW code, using r²SCAN0, a hybrid of r²SCAN with a quarter of exact exchange, with spin. DFT starts from a learned potential's guess (PET-MAD or PET-OMat) where that lies near the starting structure, and from the starting structure too where the guess goes far. A few collinear magnetic orders are tried wherever a moment survives, and the relaxation keeps the starting symmetry unless such an order lowers it. All this is at 0 K, for perfectly ordered crystals, without zero-point energy, spin–orbit coupling, a Hubbard U or long-range dispersion forces. Here r²SCAN relaxes each crystal first and searches its magnetic orders. r²SCAN0 then relaxes it again on a coarser k-mesh, and its energy is corrected to the usual mesh by the change that r²SCAN shows between the two. In HSE06, where we tested it, that leaves an error of about 2 meV per atom in an insulator, and up to 20 in a metal. Where both functionals give a crystal no moments and a gap of over 0.15 eV, and r²SCAN shows that the coarser mesh displaces its structure, that is corrected in the same way.", "caveats": ["r²SCAN0 is meant for wide gaps. In our tests, those that it put under 5 eV were 0.8 eV too wide on average."]}, "structure": {"cell": {"a": 9.676, "c": 6.353}, "sites": [["Sr", "4e", 0.1571, 0.6571, 0.4907], ["Zn", "2a", 0, 0, 0], ["Sn", "4e", 0.3673, 0.8673, 0.9302], ["O", "2c", 0, 0.5, 0.2061], ["S", "4e", 0.3665, 0.8665, 0.2953], ["S", "8f", 0.0631, 0.1647, 0.2484]], "relaxed_in": "r²SCAN0", "starting_structure": "a measured one from the Crystallography Open Database", "before_relaxation": {"space_group": "P-42_1m", "cell": {"a": 9.664, "c": 6.33}, "sites": [["Sr", "4e", 0.1571, 0.6571, 0.4916], ["Zn", "2a", 0, 0, 0], ["Sn", "4e", 0.3664, 0.8664, 0.9294], ["O", "2c", 0, 0.5, 0.2106], ["S", "4e", 0.366, 0.866, 0.296], ["S", "8f", 0.0637, 0.1642, 0.2521]]}}, "values": {"volume_Å3_per_atom": 24.78, "density_g_per_cm3": 3.83, "formation_energy_eV_per_atom": -1.463, "band_gap_eV": 4.24, "least_direct_gap_eV": 4.27, "magnetic_order": "none"}, "measured": ["The calculation began from the structure of COD 1566786 (Cheng et al., Chemical Science, 2022, doi:10.1039/D2SC00099G)."], "notes_on_the_results": {"notes": ["Relaxed Sr₂ZnSn₂OS₆: space group P-42_1m, 24 atoms in the primitive cell, 24.78 Å³ per atom, 3.83 g/cm³", "Neighbours: Sr has 1 O at 2.81 Å and 7 S at 3.12 to 3.18 Å. Zn has 4 S at 2.32 Å [ZnS₄ tetrahedron, angles 94 to 117°]. Sn has 1 O at 2.01 Å and 3 S (1 at 2.32 and 2 at 2.36 Å) [SnOS₃ tetrahedron, angles 98 to 119°]. O has 2 Sn at 2.01 Å (129° apart) and 2 Sr at 2.81 Å. S1 has 1 Sn at 2.32 Å and 3 Sr (1 at 3.12 and 2 at 3.13 Å). S2 has 1 Zn at 2.32 Å, 1 Sn at 2.36 Å (Zn–S–Sn 109°) and 2 Sr at 3.14 and 3.18 Å. The shortest Sn–Sn distance is 3.63 Å, Zn–Sn 3.80 Å and Sr–Sn 3.88 Å.", "Formation energy: −1.463 eV per atom, from fcc Sr (space group Fm-3m, ferromagnetic in the lowest state that our search found in r²SCAN0, unlike the real metal), hcp Zn (space group P6_3/mmc), grey Sn (space group Fd-3m), O₂ molecules and orthorhombic S₈ (space group Fddd).", "Magnetism: no moments.", "r²SCAN had relaxed the crystal to 24.97 Å³ per atom.", "Band gap (r²SCAN0): 4.24 eV, indirect, from M to Γ. The least direct gap is 4.27 eV, at Γ. On this structure r²SCAN's gap is 2.61 eV, and its least direct gap is 2.65 eV. r²SCAN0 is meant for wide gaps. In our tests, those that it put under 5 eV were 0.8 eV too wide on average."]}, "run_times": {"this_calculation": ["The learned potential PET-MAD, first guess at the structure, which DFT may not use (24 atoms): 14 s on 4 vCPUs (AMD EPYC).", "r²SCAN single point, 4 runs (24 atoms): from 10 s (8 k-points) to 39 s (72 k-points) on 4 vCPUs (AMD EPYC), summing to 1.8 min.", "r²SCAN relaxation (24 atoms, 16 k-points, 5 steps): 39 s on 4 vCPUs (Intel Xeon).", "r²SCAN0 relaxation (24 atoms, 8 k-points, 5 steps): 2.6 min on 16 vCPUs (Intel Xeon).", "r²SCAN single point with band energies (24 atoms, 16 k-points, bands at 37 k-points): 17 s on 16 vCPUs (AMD EPYC).", "r²SCAN single point with band energies (24 atoms, 16 k-points, bands at 13 k-points): 22 s on 4 vCPUs (AMD EPYC).", "r²SCAN0 single point (24 atoms, 16 k-points): 31 s on 16 vCPUs (AMD EPYC).", "Together these used 66 vCPU-minutes."]}}